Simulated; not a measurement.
{"formula": "Rb2CeAs2O6", "space_group": "P-3m1", "property": "refractive index and optical absorption", "method": {"name": "r²SCAN by independent particles, moved to HSE06's gap, without excitons, local fields, phonons or spin–orbit coupling", "program": "dft", "known_error": "In our tests on 54 crystals with direct gaps over 1.2 eV, it missed the refractive index measured below the gap by 3% on average, while Abbe numbers were about a quarter too high, and absorption near the edge was often only half the measured."}, "notes": ["Local fields, which are strong in a molecule or a molecular ion, would lower the index most along its bonds, and can halve the birefringence. r²SCAN misplaces the f levels of Ce, so the transitions from or to them are unreliable.", "The onsets share the error of HSE06's gap. In our three tests on gaps that end in an empty f level, HSE06 without spin–orbit coupling lay 0 to 1.1 eV above the measured optical gap.", "The remaining notes are on the crystal's structure and ground state.", "The gap in r²SCAN is typically 20 to 30% too narrow, by our tests."], "caution": "Some of these results are doubtful; see the notes after them.", "values": {"refractive_index_at_long_wavelengths": 1.86, "electronic_permittivity": 3.44, "refractive_index_at_589_nm": 1.95, "refractive_index_at_589_nm_by_polarisation": {"across c": 2.02, "along c": 1.81}, "birefringence_at_long_wavelengths": 0.165, "birefringence_at_589_nm": 0.211, "abbe_number": 9.3, "onset_of_direct_absorption_at_1_per_μm_eV": 3.06, "onset_above_band_gap_eV": 0.2, "onset_of_direct_absorption_at_10_per_μm_eV": 3.24, "direct_absorption_at_589_nm_per_μm": 0, "efficiency_of_an_ideal_solar_cell_0.5_μm_thick_by_direct_absorption_percent": 3.7}, "structure": {"cell": {"a": 6.008, "c": 7.329}, "sites": [["Rb", "2d", "1/3", "2/3", 0.2029], ["Ce", "1a", 0, 0, 0], ["As", "2d", "1/3", "2/3", 0.7239], ["O", "6i", 0.1827, 0.8173, 0.835]], "relaxed_in": "r²SCAN", "starting_structure": "a calculated one from the Alexandria database"}, "ground_state": {"method": "r²SCAN", "program": "dft", "energy_above_hull_meV_per_atom": 28, "magnetic_order": "none"}, "notes_on_the_results": {"notes": ["Every transition is moved up by 1.27 eV, which makes the least direct gap 2.86 eV, as in HSE06. That is also its band gap.", "The transition across r²SCAN's least direct gap, at L, is forbidden or nearly so: its Kane energy 2|p|²/m is under 0.01 eV. No transition at that point up to 3.0 eV higher has a mean Kane energy of 1 eV.", "The polarisations' onsets lie close together: their spread, from where one reaches 1 per μm to where all do, is 0.02 eV.", "Up to 10 eV, the mean ε₂, smoothed by 0.1 eV, has peaks of 3.7 at 3.6 eV, 2.1 at 5.1 eV, 2.1 at 6.7 eV and 3.1 at 9.0 eV.", "Sunlight (AM1.5G) offers 2.7 mA/cm² above the band gap of 2.86 eV, of which a film 500 nm thick on a mirror, with no reflection at its front, absorbs 1.6. With only the radiative loss of a perfect absorber with that gap, a film's efficiency would be 3.7%.", "Spin–orbit coupling, which is left out, narrows the band gap by 0.08 eV, and may move the onsets by as much.", "The remaining notes are on the crystal's structure and ground state.", "The crystal's relaxation began in space group C2/m with 11 atoms in the primitive cell, and ended within 0.03 Å of the higher symmetry of space group P-3m1."]}, "run_times": {"this_property": ["HSE06 single point with band energies (11 atoms, 48 k-points, bands at 5 k-points): 60 s on 16 vCPUs (Intel Xeon).", "r²SCAN single point with independent-particle optics (11 atoms, 72 k-points, 36-point k-mesh for the optics, 104 bands, k·p interpolation between the k-points): 41 s on 4 vCPUs (Intel Xeon).", "r²SCAN single point with independent-particle optics (11 atoms, 72 k-points, 1 k-point for the optics, 31 empty bands): 20 s on 4 vCPUs (Intel Xeon).", "Together these used 20 vCPU-minutes."]}}